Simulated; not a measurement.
{"formula": "Mn2ZrTaO8", "space_group": "Cmmm", "property": "magnetic ground state among collinear orders", "method": {"name": "r²SCAN+U (U = 1.7 eV on Mn)", "program": "dft", "known_error": "On oxides and halides with a U in our tests, it told rightly whether a magnet has a net moment or is an antiferromagnet in 158 of 184, missed measured ordered moments by 0.3 μB on average, and gave an order to 10 of 11 that really have none. Its competing phases and elements may have used any of our builds. Put on one zero, their energies agreed within 0.13 meV per atom in nine of ten, but about one magnetic run in fifty ended in another state."}, "notes": ["The moments are spins alone, and a site's is that within a sphere whose radius is about 0.4 of its atom's shortest bond.", "The values with spin–orbit coupling rest on a further run, with no atom moved and the spins started along c. All the others leave it out."], "caution": "Some of these results are doubtful; see the notes after them.", "values": {"magnetic_order": "antiferromagnetic", "kind_of_order_is_decided_in_this_method": true, "net_moment_μB_per_formula_unit": 0.0, "site_moments_μB": {"Mn": [3.08, -3.08]}, "with_spin_orbit": {"sizes_of_spin_moments_μB": {"Mn": 3.08}}, "without_it_on_the_same_k_points": {"sizes_of_spin_moments_μB": {"Mn": 3.08}}, "list_of_orders": [{"order": "the ground state's order (spins opposed in all of the Mn–Mn pairs at 3.05 Å, all at 3.07 Å and none at 4.68 Å)", "energy_meV_per_magnetic_atom": -11.6}, {"order": "spins opposed in all of the Mn–Mn pairs at 3.05 Å, all at 3.07 Å and all at 4.68 Å", "energy_meV_per_magnetic_atom": -11.5}, {"order": "spins opposed in none of the Mn–Mn pairs at 3.05 Å, all at 3.07 Å and none at 4.68 Å", "energy_meV_per_magnetic_atom": -4.8}, {"order": "spins opposed in none of the Mn–Mn pairs at 3.05 Å, all at 3.07 Å and all at 4.68 Å", "energy_meV_per_magnetic_atom": -0.3}, {"order": "parallel spins", "energy_meV_per_magnetic_atom": 0}]}, "structure": {"cell": {"a": 6.55, "b": 6.656, "c": 6.116}, "sites": [["Mn", "4k", 0, 0, 0.2508], ["Zr", "2b", 0.5, 0, 0], ["Ta", "2c", 0.5, 0, 0.5], ["O", "4g", 0.1813, 0, 0], ["O", "4h", 0.191, 0, 0.5], ["O", "8n", 0, 0.3021, 0.2618]], "relaxed_in": "r²SCAN+U (U = 1.7 eV on Mn)", "starting_structure": "a calculated one from the Alexandria database"}, "ground_state": {"method": "r²SCAN+U", "program": "dft", "energy_above_hull_meV_per_atom": 79}, "notes_on_the_results": {"notes": ["By their coarse meshes of k-points, the list's energies can be several meV off.", "Spins are opposed in all of the Mn–Mn pairs at 3.05 Å and in all at 3.07 Å. The spins form alternating (001) layers, 3.1 Å apart.", "This is the lowest state found from 12 collinear starts. The list's distances and energies, per Mn, are from rougher runs with fewer k-points, on the structure relaxed from parallel spins. With the two compared states relaxed and with the full k-points, this state lies 6.9 meV per Mn below parallel spins. The list leaves out further states, from +2.4 up.", "The electrons with a U may settle in several states, and this is the lowest that a search found in this cell.", "The ground state's Fermi level lies about 0.6 eV above a gap of about 0.5 eV, with 1 electron between them for every 12 atoms.", "The crystal comes out as a metal with its U, which suits insulators: a U favours moments, and an order of charges or orbitals that would open a gap can be missed."]}}